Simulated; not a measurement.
{"formula": "KPaGeO5", "space_group": "C2/c", "property": "electric field gradients and quadrupole couplings", "method": {"name": "r²SCAN", "program": "dft", "known_error": "In our tests on 74 crystals, 83 quadrupole couplings of various elements lay typically 10% from the measured ones, and within 25% four times in five, though small ones can be far off."}, "notes": ["The gradients are for atoms at rest. Vzz is the tensor's principal value of largest size. A coupling is the size of eQVzz/h, for the isotope's tabulated quadrupole moment Q (Stone, IAEA, INDC(NDS)-0833, 2021). A site's number counts its element's sites in the structure's order. The gradients are calculated with harder PAW data than usual, which can change the gradients at elements other than Pa by about a tenth.", "Spin–orbit coupling is left out, which can move the gradients at and beside Pa. In our tests it moved some heavy elements' by next to nothing, and Bi's in Bi₂Se₃ by over half.", "The remaining notes are on the crystal's structure and ground state.", "Few compounds of Pa have been made, so a missing competing phase is likelier than usual.", "Where empty 5f levels set the gap, that in r²SCAN can be far narrower than a hybrid functional's, and we haven't tested it against measurement.", "With spin–orbit coupling a gap in r²SCAN is usually too narrow, so it needn't be nearer the real one than the gap without."], "caution": "Some of these results are doubtful; see the notes after them.", "structure": {"cell": {"a": 7.373, "b": 9.701, "c": 8.026, "beta": 114.9}, "sites": [["K", "4e", 0, 0.3343, 0.25], ["Pa", "4a", 0, 0, 0], ["Ge", "4e", 0, 0.6852, 0.25], ["O", "4e", 0, 0.0675, 0.25], ["O", "8f", 0.088, 0.2088, 0.621], ["O", "8f", 0.1903, 0.425, 0.8963]], "relaxed_in": "r²SCAN", "starting_structure": "a calculated one from the Alexandria database"}, "values": {"sites": {"K": {"Vzz_1e21_V_per_m2": 2.92, "asymmetry": 0.84, "isotope": "39K", "quadrupole_coupling_size_MHz": 4.25, "highest_NQR_line_MHz": 2.37}, "Pa": {"Vzz_1e21_V_per_m2": 37.9, "asymmetry": 0.32, "Vzz_axis": "at 67° to its shortest bond (to O)"}, "Ge": {"Vzz_1e21_V_per_m2": -1.59, "asymmetry": 0.32, "isotope": "73Ge", "quadrupole_coupling_size_MHz": 7.53, "highest_NQR_line_MHz": 1.25}, "O1": {"Vzz_1e21_V_per_m2": 0.79, "asymmetry": 0.1, "isotope": "17O", "quadrupole_coupling_size_MHz": 0.491, "highest_NQR_line_MHz": 0.147}, "O2": {"Vzz_1e21_V_per_m2": 8.81, "asymmetry": 0.04, "isotope": "17O", "quadrupole_coupling_size_MHz": 5.45, "highest_NQR_line_MHz": 1.63}, "O3": {"Vzz_1e21_V_per_m2": 8.79, "asymmetry": 0.03, "isotope": "17O", "quadrupole_coupling_size_MHz": 5.44, "highest_NQR_line_MHz": 1.63}}}, "ground_state": {"method": "r²SCAN", "program": "dft", "energy_above_hull_meV_per_atom": 14, "magnetic_order": "none"}, "notes_on_the_results": {"notes": ["Where the asymmetry is near 1, Vzz's sign and axis say little."]}, "run_times": {"this_property": ["r²SCAN single point with electric field gradients (16 atoms, 180 k-points, 800 eV cutoff): 27 s on 16 vCPUs (AMD EPYC)."]}}